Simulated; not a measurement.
{"formula": "Ba5ZnIn4", "space_group": "P4/mmm", "property": "plasma frequency and Fermi velocity", "method": {"name": "r²SCAN", "program": "The DFT code and BoltzTraP2 26.3.1", "known_error": "In our tests on 28 metals, its plasma frequencies missed the measured ones by 13% in the median and were mostly too high, most of all in the magnets Fe and FeSn, at 1.7 and 2.6 times the measured."}, "notes": ["BoltzTraP2 interpolated the bands from 952 irreducible k-points. The sums over the Fermi surface are at 300 K, without spin–orbit coupling. The plasma frequency is Drude's, unscreened. All electrons are taken to have one mean free path λ, which isn't calculated. Correlations that make electrons heavier are left out."], "structure": {"cell": {"a": 4.206, "c": 21.389}, "sites": [["Ba", "1a", 0, 0, 0], ["Ba", "2g", 0, 0, 0.2028], ["Ba", "2g", 0, 0, 0.4056], ["Zn", "1d", 0.5, 0.5, 0.5], ["In", "2h", 0.5, 0.5, 0.1011], ["In", "2h", 0.5, 0.5, 0.3043]], "relaxed_in": "r²SCAN", "starting_structure": "a calculated one from the Alexandria database"}, "values": {"plasma_frequency_eV": 3.76, "rms_fermi_velocity_1e5_m_per_s": 5.09, "resistivity_times_mean_free_path_1e-16_ohm_m2": 19.9, "lowest_plasma_frequency_eV": 2.75, "highest_plasma_frequency_eV": 4.17, "resistivity_times_mean_free_path_along_best_axis_1e-16_ohm_m2": 16.5, "resistivity_times_mean_free_path_along_worst_axis_1e-16_ohm_m2": 34.0}, "ground_state": {"method": "r²SCAN", "program": "dft", "energy_above_hull_meV_per_atom": 64, "magnetic_order": "none"}, "notes_on_the_results": {"notes": ["The plasma frequency is 4.17 eV in the ab plane and 2.75 along c, with a root mean square of 3.76. On their own k-mesh, these sums have 0.79 states per eV and atom at the Fermi level.", "The resistivity times λ is 16.5 × 10⁻¹⁶ Ω m² in the ab plane and 34.0 along c, with a harmonic mean of 19.9."]}, "run_times": {"this_property": ["r²SCAN single point with band energies (10 atoms, 128 k-points, bands at 40 k-points): 31 s on 4 vCPUs (AMD EPYC).", "r²SCAN single point with band energies, 8 runs (10 atoms, 128 k-points): from 11 s (bands at 77 k-points) to 42 s (bands at 952 k-points) on 16 vCPUs (AMD EPYC), summing to 3.2 min.", "BoltzTraP2, band interpolation and Boltzmann transport, 5 runs (10 atoms, 11 bands): from 6 s (77 irreducible k-points) to 11 s (952 irreducible k-points) on 4 vCPUs (AMD EPYC), summing to 37 s.", "Together these used 57 vCPU-minutes."]}}